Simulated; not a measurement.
{"formula": "SrY2Se4", "space_group": "Cmcm", "property": "electric field gradients and quadrupole couplings", "method": {"name": "r²SCAN+rVV10", "program": "dft", "known_error": "In our tests on 74 crystals, 83 quadrupole couplings of various elements lay typically 10% from the measured ones, and within 25% four times in five, though small ones can be far off."}, "notes": ["The gradients are for atoms at rest. Vzz is the tensor's principal value of largest size. A coupling is the size of eQVzz/h, for the isotope's tabulated quadrupole moment Q (Stone, IAEA, INDC(NDS)-0833, 2021). A site's number counts its element's sites in the structure's order.", "The remaining notes are on the crystal's structure and ground state.", "The gap in r²SCAN+rVV10 is typically 20 to 30% too narrow, by our tests."], "caution": "Some of these results are doubtful; see the notes after them.", "structure": {"cell": {"a": 4.111, "b": 13.48, "c": 13.97}, "sites": [["Sr", "4c", 0, 0.1124, 0.25], ["Y", "8f", 0, 0.3655, 0.0687], ["Se", "4a", 0, 0, 0], ["Se", "4c", 0, 0.4478, 0.25], ["Se", "8f", 0, 0.2712, 0.616]], "relaxed_in": "r²SCAN+rVV10", "starting_structure": "a calculated one from the Alexandria database"}, "values": {"sites": {"Sr": {"Vzz_1e21_V_per_m2": 5.31, "asymmetry": 0.31, "Vzz_axis": "along c", "isotope": "87Sr", "quadrupole_coupling_size_MHz": 39.2, "highest_NQR_line_MHz": 6.47}, "Y": {"Vzz_1e21_V_per_m2": -4.06, "asymmetry": 0.29}, "Se1": {"Vzz_1e21_V_per_m2": -4.25, "asymmetry": 0.92}, "Se2": {"Vzz_1e21_V_per_m2": -3.51, "asymmetry": 0.4}, "Se3": {"Vzz_1e21_V_per_m2": -3.78, "asymmetry": 0.02}}}, "ground_state": {"method": "r²SCAN+rVV10", "program": "dft", "energy_above_hull_meV_per_atom": 13, "magnetic_order": "none"}, "notes_on_the_results": {"notes": ["Where the asymmetry is near 1, Vzz's sign and axis say little.", "The remaining notes are on the crystal's structure and ground state.", "The crystal lies 13 meV per atom above another structure of this formula, one from the Materials Project in space group Pnma."]}, "run_times": {"this_property": ["r²SCAN+rVV10 single point with electric field gradients (14 atoms, 96 k-points): 36 s on 4 vCPUs (AMD EPYC)."]}}